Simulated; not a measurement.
{"formula": "Mn3PtN", "space_group": "Pm-3m", "property": "phonon-limited electrical resistivity", "method": {"name": "Harmonic phonons and their coupling to each spin's electrons by linear response in PBEsol, without spin–orbit coupling, and then the Boltzmann equation with the spins held in the ground state's order, whose result our own script scales to the converged plasma energies", "program": "dft", "known_error": "It leaves out magnons and disorder of the spins, and in our tests it gave 0.24 to 0.79 times the measured resistivities of seven magnets that are ordered at 300 K, and Fe's current a polarisation of 21%, against 77% measured in a film (arXiv:2412.20531)."}, "notes": ["The mesh of phonons stands for a supercell 12 Å wide.", "Magnons and disorder of the spins are left out. They add to the resistivity and mix the two spins' currents, the more so the nearer the ordering temperature is, which isn't calculated here. Spin–orbit coupling, which mixes the spins, is left out too, and may matter with Pt.", "A magnet's phonons are interpolated plainly, with no correction from the mesh for the Fermi surface, which can put λ a fifth or more off.", "These numbers are for spins that are held in order, which can itself make directions differ. If the real crystal orders only below 300 K, or not at all, then at 300 K its current isn't polarised, and any disordered moments may scatter more than the phonons do.", "It's in PBEsol since the DFT code's linear response in r²SCAN doesn't take magnets.", "The remaining notes are on the crystal's structure and ground state.", "r²SCAN can give a metal moments that are too large, or that the real one lacks, and can choose the wrong order.", "r²SCAN's large moments on Mn made several metals' volumes over 5% too large in our tests."], "caution": "Some of these results are doubtful; see the notes after them.", "values": {"resistivity_300K_microohm_cm": 120, "resistivity_by_axis_300K_microohm_cm": {"a": 96, "c": 280}, "current_weighted_mean_free_path_300K_nm": 1.4, "size_of_the_currents_spin_polarisation_percent": 0, "carriers_by_spin": {"each": {"plasma_energy_eV": 1.8, "states_at_fermi_level_per_eV_per_atom": 0.59, "electron_phonon_coupling_lambda": 0.81, "transport_electron_phonon_coupling": 0.81}}}, "measured": ["Measured on Mn3PtN (Pm-3m): resistivity 109 μΩ cm (film, 5 nm, 295 K, DC four-point probe)."], "structure": {"cell": {"a": 3.99}, "sites": [["Mn", "3c", 0, 0.5, 0.5], ["Pt", "1a", 0, 0, 0], ["N", "1b", 0.5, 0.5, 0.5]], "relaxed_in": "r²SCAN", "starting_structure": "a measured one from the Crystallography Open Database"}, "ground_state": {"method": "r²SCAN", "program": "dft", "energy_above_hull_meV_per_atom": 0, "magnetic_order": "antiferromagnetic"}, "notes_on_the_results": {"notes": ["The values aren't for the structure given, but for the one to which it relaxes again in PBEsol, where its volume is 11.1% smaller. The moments within its atoms' spheres are 30% below the ground state's.", "The resistivity that is given without an axis is the inverse of the conductivity's mean over directions, any mean free path is a mean too, and each plasma energy a root mean square. The mean free path is so short that a real crystal's resistivity would begin to saturate.", "The two spins conduct alike along every direction, so the current isn't polarised.", "Any mean free path isn't scaled to the converged plasma energies, and its convergence wasn't checked. With an eighth of the points on the mesh for the Fermi surface, the resistivity differs by up to 6%. For a spin that carries much of the current, the density of states on the mesh for the Fermi surface is 4% above the converged one, so λ is probably about as much too high. The phonons' own mesh wasn't refined. At q = (0.5, 0, 0), q = (0.5, 0, 0.25), q = (0.5, 0.5, 0) and q = (0.5, 0.5, 0.25) in the reciprocal axes of the cell that is given, where a distortion would double the magnetic cell, the phonons are merely interpolated, so an instability there could be missed.", "In PBEsol the crystal relaxed again to a volume 11% smaller than the ground state's. So a difference from a value for the structure given may be partly the structure's.", "The remaining notes are on the crystal's structure and ground state.", "In its magnetic order, a distortion strains the crystal by up to 2.1% and shifts atoms by up to 0.03 Å, which is averaged out in the structure that is given."]}, "run_times": {"this_property": ["PBEsol single point, 2 runs (10 atoms, spin-polarised): 7 s (64 k-points) and 20 s (810 k-points) on 4 vCPUs (AMD EPYC).", "PBEsol relaxation (10 atoms, 294 k-points, spin-polarised, 11 steps): 15 s on 16 vCPUs (AMD EPYC).", "PBEsol DFPT electron–phonon coupling with its ground state and Boltzmann resistivity (10 atoms, 486 k-points, 18-point q-mesh, 9,216-point fine k- and q-mesh, spin-polarised): 1.8 h on 60 vCPUs (Intel Xeon).", "Together these used 105 vCPU-hours."]}}